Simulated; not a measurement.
{"formula": "FeTi(PO4)2", "space_group": "P2_1/m", "property": "altermagnetism and spin splitting", "method": {"name": "r²SCAN+U (U = 2.5 eV on Fe and 1.4 eV on Ti)", "program": "dft", "known_error": "Its classing of a given order agreed with a second analysis for all 137 antiferromagnets in our tests, so it is as sure as the calculated order and structure."}, "notes": ["The remaining notes are on the crystal's structure and ground state.", "In our tests on oxides, the gap in r²SCAN with a U missed measured ones by 0.5 eV on average, and was about as often too wide as too narrow.", "r²SCAN+U can choose the wrong magnetic order, or give one to a crystal that really has none."], "structure": {"cell": {"a": 4.913, "b": 5.904, "c": 9.848, "beta": 90.04}, "sites": [["Fe", "2e", 0.0439, 0.25, 0.271], ["Ti", "2e", 0.4518, 0.25, 0.7747], ["P", "2e", 0.5737, 0.25, 0.0929], ["P", "2e", 0.8717, 0.25, 0.5978], ["O", "2e", 0.1699, 0.25, 0.6437], ["O", "2e", 0.2698, 0.25, 0.1069], ["O", "2e", 0.6511, 0.25, 0.9411], ["O", "2e", 0.8506, 0.25, 0.4467], ["O", "4f", 0.2859, 0.5523, 0.3317], ["O", "4f", 0.2881, 0.543, 0.8357]], "relaxed_in": "r²SCAN+U (U = 2.5 eV on Fe and 1.4 eV on Ti)", "starting_structure": "a calculated one from the Materials Project"}, "values": {"is_altermagnet": false, "largest_spin_moment_within_a_sphere_μB": 3.38}, "ground_state": {"method": "r²SCAN+U", "program": "dft", "energy_above_hull_meV_per_atom": 26, "magnetic_order": "antiferromagnetic"}, "notes_on_the_results": {"notes": ["In the calculated order, spins are opposed in all of the Fe–Fe pairs at 4.91 Å and in half at 5.41 Å. The real crystal's pattern can be another.", "It isn't an altermagnet, since a translation takes one spin's atoms to the other's, which makes the two spins' bands the same at every k-point. None of the orders that were searched is one.", "The remaining notes are on the crystal's structure and ground state.", "Another structure of this formula, one from the Materials Project in space group R3, lies 7 meV per atom below the crystal."]}}